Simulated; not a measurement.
{"formula": "RbCaAs", "space_group": "P4/nmm", "property": "effective masses", "method": {"name": "r²SCAN+rVV10 without spin–orbit coupling or phonons, as the bare bands' conductivity masses, averaged over each edge's carriers at 300 K", "program": "The DFT code and BoltzTraP2 26.3.1", "known_error": "We have no test on bands as narrow as its holes', whose masses depend strongly on the functional, and whose real carriers often hop as small polarons, while in our tests the electrons' masses of 12 semiconductors were 8% off HSE06's."}, "notes": ["A carrier's mass is the harmonic mean over directions.", "The distance to the next band is the least at one k-point, among the states within 0.1 eV of the edge.", "Spin–orbit coupling splits a degenerate valence top, and can make the holes' density-of-states mass lighter.", "Coordinates of k are in the reciprocal axes of the conventional cell.", "The remaining notes are on the crystal's structure and ground state.", "The gap in r²SCAN+rVV10 is typically 20 to 30% too narrow, by our tests."], "caution": "Some of these results are doubtful; see the notes after them.", "values": {"electron_mass_mₑ": 0.27, "electron_masses_by_direction_mₑ": {"in the ab plane": 0.24, "along c": 0.34}, "electron_density_of_states_mass_mₑ": 0.26, "effective_density_of_conduction_states_at_300_K_per_cm3": 3.4e+18, "conduction_bottom_at": "Γ", "distance_to_the_next_conduction_band_eV": 0.73, "hole_mass_mₑ": 3.1, "hole_masses_by_direction_mₑ": {"in the ab plane": 3.6, "along c": 2.5}, "hole_density_of_states_mass_mₑ": 7.4, "effective_density_of_valence_states_at_300_K_per_cm3": 5e+20, "valence_top_at": "M", "distance_to_the_next_valence_band_eV": 0.0}, "structure": {"origin_choice": 2, "cell": {"a": 5.114, "c": 7.887}, "sites": [["Rb", "2c", 0.25, 0.25, 0.3733], ["Ca", "2a", 0.75, 0.25, 0], ["As", "2c", 0.25, 0.25, 0.8135]], "relaxed_in": "r²SCAN+rVV10", "starting_structure": "a calculated one from the Materials Project"}, "ground_state": {"method": "r²SCAN+rVV10", "program": "dft", "energy_above_hull_meV_per_atom": 0, "magnetic_order": "none"}, "notes_on_the_results": {"notes": ["Two bands meet at the valence top.", "HSE06 puts the valence top near k = (0.4, 0.4, 0), so the holes' masses may differ from these."]}, "run_times": {"this_property": ["r²SCAN+rVV10 single point with band energies, 2 runs (6 atoms, 75 k-points): 5 s (bands at 1 k-point) and 10 s (bands at 39 k-points) on 4 vCPUs (AMD EPYC).", "r²SCAN+rVV10 single point with band energies, 5 runs (6 atoms, 75 k-points): from 7 s (bands at 250 k-points) to 10 s (bands at 320 k-points) on 16 vCPUs (AMD EPYC), summing to 42 s.", "BoltzTraP2, band interpolation and Boltzmann transport (6 atoms, 6 bands, 668 irreducible k-points): 18 s on 4 vCPUs (AMD EPYC).", "Together these used 13 vCPU-minutes."]}}